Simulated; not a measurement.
{"formula": "Ca2Cr2O5", "space_group": "Ima2", "property": "shifts of the vibrations at Γ with pressure", "method": {"name": "harmonic modes at Γ, from force constants by displacements in r²SCAN+U, in cells with 2% less and more volume, with the shape and atoms relaxed, in the same magnetic order", "program": "The DFT code, with our own scripts for the modes and their slopes", "known_error": "We haven't tested a magnet's slopes against measurement, but in 14 insulators without moments, half of 62 measured slopes, all under 10 cm⁻¹ per GPa, were met within 0.4."}, "notes": ["A Grüneisen parameter is −d ln ν/d ln V, and a slope is that times the frequency over the bulk modulus, both at zero pressure and 0 K.", "In our tests, two codes' Grüneisen parameters differed by up to 0.15 for lines above 170 cm⁻¹, and mostly by up to 0.4 for those from 90 to 150, and none under 90 was compared. For a line near 90 cm⁻¹ that pressure softens fast, they were −5.9 and −4.4.", "Polar modes are taken at their transverse frequencies.", "The remaining notes are on the crystal's structure and ground state.", "In our tests on oxides, the gap in r²SCAN with a U missed measured ones by 0.5 eV on average, and was about as often too wide as too narrow.", "r²SCAN+U can choose the wrong magnetic order, or give one to a crystal that really has none."], "values": {"highest_mode_slope_cm-1_per_GPa": 7.8, "highest_mode_gruneisen_parameter": 1.35, "least_gruneisen_parameter_of_modes_from_50_cm-1": 0.3, "modes": [{"frequency_cm-1": 70, "symmetry": "B1", "allowed_in": "Raman and infrared", "gruneisen_parameter": 11.1, "slope_cm-1_per_GPa": 5.6, "kinetic_energy_and_motion": "O 59%, Ca 41%"}, {"frequency_cm-1": 98, "symmetry": "B2", "allowed_in": "Raman and infrared", "gruneisen_parameter": 5.8, "slope_cm-1_per_GPa": 4.0, "kinetic_energy_and_motion": "O 66%, Ca 28%"}, {"frequency_cm-1": 133, "symmetry": "A1", "allowed_in": "Raman and infrared", "gruneisen_parameter": 2.5, "slope_cm-1_per_GPa": 2.4, "kinetic_energy_and_motion": "Ca 37%, Cr 33%, O 30%"}, {"frequency_cm-1": 156, "symmetry": "A2", "allowed_in": "Raman", "gruneisen_parameter": 4.1, "slope_cm-1_per_GPa": 4.7, "kinetic_energy_and_motion": "Ca 82%"}, {"frequency_cm-1": 157, "symmetry": "A1", "allowed_in": "Raman and infrared", "gruneisen_parameter": 1.8, "slope_cm-1_per_GPa": 2.0, "kinetic_energy_and_motion": "O 46%, Cr 28%, Ca 26%"}, {"frequency_cm-1": 165, "symmetry": "B1", "allowed_in": "Raman and infrared", "gruneisen_parameter": 5.2, "slope_cm-1_per_GPa": 6.1, "kinetic_energy_and_motion": "O 63%, Ca 37%"}, {"frequency_cm-1": 165, "symmetry": "B2", "allowed_in": "Raman and infrared", "gruneisen_parameter": 0.3, "slope_cm-1_per_GPa": 0.3, "kinetic_energy_and_motion": "Cr 50%, O 26%, Ca 24%"}, {"frequency_cm-1": 173, "symmetry": "A2", "allowed_in": "Raman", "gruneisen_parameter": 1.37, "slope_cm-1_per_GPa": 1.7, "kinetic_energy_and_motion": "Ca 90%"}, {"frequency_cm-1": 183, "symmetry": "B2", "allowed_in": "Raman and infrared", "gruneisen_parameter": 1.31, "slope_cm-1_per_GPa": 1.7, "kinetic_energy_and_motion": "Ca 60%, Cr 22%, O 18%"}, {"frequency_cm-1": 197, "symmetry": "A1", "allowed_in": "Raman and infrared", "gruneisen_parameter": 1.36, "slope_cm-1_per_GPa": 1.9, "kinetic_energy_and_motion": "Cr 46%, O 34%, Ca 20%"}, {"frequency_cm-1": 203, "symmetry": "B1", "allowed_in": "Raman and infrared", "gruneisen_parameter": 0.51, "slope_cm-1_per_GPa": 0.8, "kinetic_energy_and_motion": "O 52%, Ca 37%"}, {"frequency_cm-1": 211, "symmetry": "B1", "allowed_in": "Raman and infrared", "gruneisen_parameter": 1.81, "slope_cm-1_per_GPa": 2.8, "kinetic_energy_and_motion": "Ca 75%"}, {"frequency_cm-1": 215, "symmetry": "B2", "allowed_in": "Raman and infrared", "gruneisen_parameter": 1.93, "slope_cm-1_per_GPa": 3.0, "kinetic_energy_and_motion": "Ca 76%, Cr 16%"}, {"frequency_cm-1": 223, "symmetry": "A2", "allowed_in": "Raman", "gruneisen_parameter": 0.74, "slope_cm-1_per_GPa": 1.2, "kinetic_energy_and_motion": "Ca 61%, O 36%"}, {"frequency_cm-1": 230, "symmetry": "B1", "allowed_in": "Raman and infrared", "gruneisen_parameter": 1.22, "slope_cm-1_per_GPa": 2.0, "kinetic_energy_and_motion": "Ca 41%, Cr 30%, O 30%"}, {"frequency_cm-1": 235, "symmetry": "A1", "allowed_in": "Raman and infrared", "gruneisen_parameter": 1.89, "slope_cm-1_per_GPa": 3.2, "kinetic_energy_and_motion": "Ca 69%, O 27%"}, {"frequency_cm-1": 239, "symmetry": "B2", "allowed_in": "Raman and infrared", "gruneisen_parameter": 2.25, "slope_cm-1_per_GPa": 3.9, "kinetic_energy_and_motion": "Ca 57%, Cr 27%, O 16%"}, {"frequency_cm-1": 240, "symmetry": "A2", "allowed_in": "Raman", "gruneisen_parameter": 0.81, "slope_cm-1_per_GPa": 1.4, "kinetic_energy_and_motion": "Cr 77%, O 19%"}, {"frequency_cm-1": 250, "symmetry": "A2", "allowed_in": "Raman", "gruneisen_parameter": 0.95, "slope_cm-1_per_GPa": 1.7, "kinetic_energy_and_motion": "O 69%, Ca 16%, Cr 15%"}, {"frequency_cm-1": 270, "symmetry": "B1", "allowed_in": "Raman and infrared", "gruneisen_parameter": 1.71, "slope_cm-1_per_GPa": 3.3, "kinetic_energy_and_motion": "Cr 48%, O 33%, Ca 19%"}, {"frequency_cm-1": 272, "symmetry": "B2", "allowed_in": "Raman and infrared", "gruneisen_parameter": 0.65, "slope_cm-1_per_GPa": 1.3, "kinetic_energy_and_motion": "Cr 49%, O 36%, Ca 16%"}, {"frequency_cm-1": 283, "symmetry": "A1", "allowed_in": "Raman and infrared", "gruneisen_parameter": 0.82, "slope_cm-1_per_GPa": 1.7, "kinetic_energy_and_motion": "O 48%, Cr 27%, Ca 24%"}, {"frequency_cm-1": 292, "symmetry": "B2", "allowed_in": "Raman and infrared", "gruneisen_parameter": 0.78, "slope_cm-1_per_GPa": 1.6, "kinetic_energy_and_motion": "Cr 73%, O 22%"}, {"frequency_cm-1": 300, "symmetry": "A1", "allowed_in": "Raman and infrared", "gruneisen_parameter": 1.24, "slope_cm-1_per_GPa": 2.7, "kinetic_energy_and_motion": "O 72%, Ca 18%"}, {"frequency_cm-1": 311, "symmetry": "A2", "allowed_in": "Raman", "gruneisen_parameter": 1.21, "slope_cm-1_per_GPa": 2.7, "kinetic_energy_and_motion": "O 94%"}, {"frequency_cm-1": 319, "symmetry": "B1", "allowed_in": "Raman and infrared", "gruneisen_parameter": 1.68, "slope_cm-1_per_GPa": 3.9, "kinetic_energy_and_motion": "O 76%, Cr 20%"}, {"frequency_cm-1": 321, "symmetry": "A1", "allowed_in": "Raman and infrared", "gruneisen_parameter": 1.2, "slope_cm-1_per_GPa": 2.8, "kinetic_energy_and_motion": "Ca 72%, O 27%"}, {"frequency_cm-1": 323, "symmetry": "A2", "allowed_in": "Raman", "gruneisen_parameter": 1.5, "slope_cm-1_per_GPa": 3.5, "kinetic_energy_and_motion": "O 91%"}, {"frequency_cm-1": 335, "symmetry": "A2", "allowed_in": "Raman", "gruneisen_parameter": 2.48, "slope_cm-1_per_GPa": 6.0, "kinetic_energy_and_motion": "O 74%, Ca 26%"}, {"frequency_cm-1": 343, "symmetry": "B1", "allowed_in": "Raman and infrared", "gruneisen_parameter": 2.01, "slope_cm-1_per_GPa": 5.0, "kinetic_energy_and_motion": "O 74%, Cr 19%"}, {"frequency_cm-1": 364, "symmetry": "B2", "allowed_in": "Raman and infrared", "gruneisen_parameter": 1.35, "slope_cm-1_per_GPa": 3.5, "kinetic_energy_and_motion": "O 95%"}, {"frequency_cm-1": 375, "symmetry": "B2", "allowed_in": "Raman and infrared", "gruneisen_parameter": 0.5, "slope_cm-1_per_GPa": 1.3, "kinetic_energy_and_motion": "O 88%"}, {"frequency_cm-1": 376, "symmetry": "A1", "allowed_in": "Raman and infrared", "gruneisen_parameter": 0.7, "slope_cm-1_per_GPa": 1.9, "kinetic_energy_and_motion": "O 68%, Cr 32%"}, {"frequency_cm-1": 407, "symmetry": "B1", "allowed_in": "Raman and infrared", "gruneisen_parameter": 1.5, "slope_cm-1_per_GPa": 4.4, "kinetic_energy_and_motion": "O 65%, Cr 30%"}, {"frequency_cm-1": 407, "symmetry": "B2", "allowed_in": "Raman and infrared", "gruneisen_parameter": 1.28, "slope_cm-1_per_GPa": 3.7, "kinetic_energy_and_motion": "O 68%, Cr 31%"}, {"frequency_cm-1": 408, "symmetry": "A1", "allowed_in": "Raman and infrared", "gruneisen_parameter": 0.93, "slope_cm-1_per_GPa": 2.7, "kinetic_energy_and_motion": "O 73%, Cr 26%"}, {"frequency_cm-1": 411, "symmetry": "A1", "allowed_in": "Raman and infrared", "gruneisen_parameter": 0.73, "slope_cm-1_per_GPa": 2.2, "kinetic_energy_and_motion": "O 87%"}, {"frequency_cm-1": 450, "symmetry": "A2", "allowed_in": "Raman", "gruneisen_parameter": 0.93, "slope_cm-1_per_GPa": 3.0, "kinetic_energy_and_motion": "Cr 78%"}, {"frequency_cm-1": 465, "symmetry": "B2", "allowed_in": "Raman and infrared", "gruneisen_parameter": 0.7, "slope_cm-1_per_GPa": 2.3, "kinetic_energy_and_motion": "O 59%, Cr 41%; stretches Cr–O"}, {"frequency_cm-1": 468, "symmetry": "B1", "allowed_in": "Raman and infrared", "gruneisen_parameter": 0.97, "slope_cm-1_per_GPa": 3.3, "kinetic_energy_and_motion": "Cr 66%, O 30%"}, {"frequency_cm-1": 486, "symmetry": "A2", "allowed_in": "Raman", "gruneisen_parameter": 1.09, "slope_cm-1_per_GPa": 3.8, "kinetic_energy_and_motion": "O 100%"}, {"frequency_cm-1": 583, "symmetry": "A2", "allowed_in": "Raman", "gruneisen_parameter": 1.69, "slope_cm-1_per_GPa": 7.1, "kinetic_energy_and_motion": "O 83%, Cr 17%; stretches Cr–O"}, {"frequency_cm-1": 604, "symmetry": "B2", "allowed_in": "Raman and infrared", "gruneisen_parameter": 1.17, "slope_cm-1_per_GPa": 5.1, "kinetic_energy_and_motion": "O 83%, Cr 17%; stretches Cr–O"}, {"frequency_cm-1": 606, "symmetry": "B1", "allowed_in": "Raman and infrared", "gruneisen_parameter": 1.29, "slope_cm-1_per_GPa": 5.6, "kinetic_energy_and_motion": "O 78%, Cr 21%; stretches Cr–O"}, {"frequency_cm-1": 622, "symmetry": "A1", "allowed_in": "Raman and infrared", "gruneisen_parameter": 0.55, "slope_cm-1_per_GPa": 2.5, "kinetic_energy_and_motion": "O 81%, Cr 19%; stretches Cr–O"}, {"frequency_cm-1": 639, "symmetry": "A1", "allowed_in": "Raman and infrared", "gruneisen_parameter": 2.13, "slope_cm-1_per_GPa": 9.8, "kinetic_energy_and_motion": "O 82%, Cr 18%; stretches Cr–O"}, {"frequency_cm-1": 654, "symmetry": "B2", "allowed_in": "Raman and infrared", "gruneisen_parameter": 2.03, "slope_cm-1_per_GPa": 9.6, "kinetic_energy_and_motion": "O 87%; stretches Cr–O"}, {"frequency_cm-1": 670, "symmetry": "B1", "allowed_in": "Raman and infrared", "gruneisen_parameter": 1.83, "slope_cm-1_per_GPa": 8.8, "kinetic_energy_and_motion": "O 100%; stretches Cr–O"}, {"frequency_cm-1": 670, "symmetry": "B2", "allowed_in": "Raman and infrared", "gruneisen_parameter": 0.68, "slope_cm-1_per_GPa": 3.3, "kinetic_energy_and_motion": "O 98%; stretches Cr–O"}, {"frequency_cm-1": 680, "symmetry": "A1", "allowed_in": "Raman and infrared", "gruneisen_parameter": 1.17, "slope_cm-1_per_GPa": 5.7, "kinetic_energy_and_motion": "O 93%; stretches Cr–O"}, {"frequency_cm-1": 800, "symmetry": "A2", "allowed_in": "Raman", "gruneisen_parameter": 1.35, "slope_cm-1_per_GPa": 7.8, "kinetic_energy_and_motion": "O 99%; stretches Cr–O"}], "bulk_modulus_GPa": 139, "percent_change_of_axes_for_1_percent_of_volume": {"a": 0.29, "b": 0.3, "c": 0.41}}, "structure": {"cell": {"a": 14.945, "b": 5.521, "c": 5.341}, "sites": [["Ca", "8c", 0.1039, 0.0213, 0], ["Cr", "4a", 0, 0, 0.4953], ["Cr", "4b", 0.25, 0.5663, 0.0489], ["O", "4b", 0.25, 0.6197, 0.4026], ["O", "8c", 0.013, 0.7483, 0.2466], ["O", "8c", 0.1357, 0.0576, 0.4855]], "relaxed_in": "r²SCAN+U (U = 1 eV on Cr)", "starting_structure": "a calculated one from the Materials Project"}, "ground_state": {"method": "r²SCAN+U", "program": "dft", "energy_above_hull_meV_per_atom": 157, "magnetic_order": "antiferromagnetic"}, "notes_on_the_results": {"notes": ["A separate calculation of its harmonic spectrum, by frozen waves, found no imaginary mode at its own wavevectors."]}, "run_times": {"this_property": ["r²SCAN+U relaxation in a fixed cell, 6 runs (36 atoms, 100 k-points, spin-polarised): from 56 s to 2.7 min (both of those: 2 steps) on 16 vCPUs (Intel Xeon), summing to 12 min.", "r²SCAN+U finite-difference Γ-point phonons with their ground state, 3 runs (36 atoms, 60 k-points, spin-polarised): 28 to 41 min each on 16 vCPUs (Intel Xeon), summing to 1.7 h.", "Together these used 30 vCPU-hours."]}}